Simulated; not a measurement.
{"formula": "Lu2GeO5", "space_group": "P2_1/c", "property": "dielectric response", "method": {"name": "r²SCAN perturbation theory, at 0 K", "program": "dft", "known_error": "In our tests against measurements, in r²SCAN, electronic permittivities of main-group and closed-shell compounds were typically 4% too high (65 crystals), and static ones under 20 were 4% off (85, mostly measured at room temperature)."}, "notes": ["The indices and the reflectance, at normal incidence, hold well below the gap and above the vibrations, and the polarisability is by Clausius and Mossotti's relation. A single permittivity is a mean over directions, and the single index and the reflectance follow from the mean electronic permittivity. The principal indices are listed lowest first, and the birefringence is their spread.", "Tensors have x along a and y in the plane of a and b, and a Born tensor is that of the atom at its site's listed position, with a row for each direction of the field. An element's sites are numbered in the structure's order.", "The listed frequencies are harmonic, at Γ and transverse, with each degenerate set given once. Stability away from Γ wasn't calculated.", "The remaining notes are on the crystal's structure and ground state.", "The gap in r²SCAN is typically 20 to 30% too narrow, by our tests."], "structure": {"cell": {"a": 9.167, "b": 6.793, "c": 6.652, "beta": 98.05}, "sites": [["Lu", "4e", 0.0324, 0.1193, 0.2262], ["Lu", "4e", 0.3478, 0.1433, 0.9744], ["Ge", "4e", 0.3002, 0.6039, -0.0203], ["O", "4e", 0.1073, 0.648, 0.969], ["O", "4e", 0.1049, 0.1196, 0.9115], ["O", "4e", 0.281, 0.0672, 0.2734], ["O", "4e", 0.3632, 0.0744, 0.6583], ["O", "4e", 0.404, 0.6835, 0.4853]], "relaxed_in": "r²SCAN", "starting_structure": "a calculated one from the Open Quantum Materials Database"}, "values": {"static_permittivity": 11.9, "electronic_permittivity": 3.68, "ionic_permittivity": 8.26, "refractive_index": 1.92, "principal_refractive_indices": [1.887, 1.928, 1.943], "birefringence": 0.056, "reflectance_below_the_gap": 0.099, "electronic_polarisability_Å3_per_formula_unit": 11.6, "static_permittivity_tensor": [[11.0, 0, -0.1], [0, 11.1, 0], [-0.1, 0, 13.8]], "electronic_permittivity_tensor": [[3.64, 0, 0.08], [0, 3.78, 0], [0.08, 0, 3.64]], "born_charges_e": [{"site": "Lu1", "mean": 3.58, "tensor": [[3.19, -0.08, 0.2], [0.14, 3.7, 0.2], [0.15, 0.26, 3.87]]}, {"site": "Lu2", "mean": 3.84, "tensor": [[3.97, -0.1, -0.09], [0, 3.71, 0.16], [-0.15, 0.09, 3.84]]}, {"site": "Ge", "mean": 3.32, "tensor": [[3.33, 0.35, 0.22], [0.14, 3.67, 0.07], [0.31, 0.1, 2.95]]}, {"site": "O1", "mean": -2.05, "tensor": [[-2.34, 0.23, -0.14], [0.41, -1.9, 0.02], [-0.01, -0.01, -1.9]]}, {"site": "O2", "mean": -2.41, "tensor": [[-2.41, -0.22, -0.19], [-0.35, -2.38, 0.09], [-0.16, 0.08, -2.44]]}, {"site": "O3", "mean": -2.09, "tensor": [[-1.88, -0.04, 0.13], [-0.02, -1.94, 0.26], [0.03, 0.51, -2.47]]}, {"site": "O4", "mean": -2.06, "tensor": [[-1.4, -0.06, 0.02], [0.01, -2.18, -0.18], [0, -0.37, -2.62]]}, {"site": "O5", "mean": -2.13, "tensor": [[-2.46, 0.48, -0.15], [0.46, -2.69, 0.02], [-0.17, 0.02, -1.23]]}], "infrared_active_frequencies_cm-1": [79, 82, 88, 110, 114, 124, 135, 152, 162, 163, 177, 188, 195, 198, 217, 221, 222, 273, 278, 287, 295, 308, 310, 322, 359, 371, 379, 387, 403, 417, 426, 447, 473, 495, 508, 535, 550, 681, 685, 724, 747, 773, 779, 822, 850], "permittivity_that_each_adds": [0.04, 0.67, 0.0, 0.01, 0.0, 0.08, 0.0, 0.21, 0.0, 0.51, 0.5, 0.05, 0.26, 0.0, 0.16, 0.64, 0.99, 0.06, 0.43, 0.11, 0.0, 0.03, 0.24, 0.6, 0.72, 0.06, 0.93, 0.01, 0.06, 0.0, 0.03, 0.11, 0.05, 0.08, 0.05, 0.03, 0.0, 0.01, 0.17, 0.15, 0.0, 0.13, 0.02, 0.03, 0.01], "other_optical_frequencies_cm-1": [63, 68, 84, 90, 97, 115, 120, 131, 133, 136, 143, 163, 165, 181, 182, 205, 223, 229, 232, 242, 258, 265, 289, 295, 326, 334, 361, 367, 368, 390, 397, 410, 431, 438, 459, 467, 481, 492, 530, 575, 689, 692, 745, 748, 792, 803, 837, 846], "highest_polar_longitudinal_frequency_cm-1": 858}, "ground_state": {"method": "r²SCAN", "program": "dft", "energy_above_hull_meV_per_atom": 13, "magnetic_order": "none"}, "notes_on_the_results": {"notes": ["Of the 8.26 that the ions add to the mean permittivity, 0.99 comes from the vibration at 222 cm⁻¹ (kinetic energy 51% O, 27% Lu and 21% Ge), 0.93 from that at 379 cm⁻¹ (81% O and 17% Ge) and 0.72 from that at 359 cm⁻¹ (81% O and 14% Ge). The lowest vibration that adds 0.1 or more is at 82 cm⁻¹ (88% Lu), and adds 0.67. The polar vibrations' mean frequency, weighted by what each adds and taken over inverse squares, is 190 cm⁻¹.", "The lowest optical vibration's kinetic energy is 71% Lu, 18% Ge and 11% O, and the highest one's 92% O.", "The structure's symmetry forbids piezoelectricity."]}, "run_times": {"this_property": ["r²SCAN DFPT Γ-point phonons, permittivity and Born charges with their ground state (32 atoms, 24 k-points, further k-points of its own for the field's response): 2.2 min on 16 vCPUs (AMD EPYC)."]}}